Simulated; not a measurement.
{"guest": "Ni", "face": "Al₃Ta(110)", "about": "Ni in place of Ta, from the face inwards. That bears on whether it gathers at the face of a growing film of Al3Ta, or is buried in it. The face was cut from the crystal with a = 3.85, c = 8.55 Å, with Al outermost.", "method": "Plane-wave PAW DFT in VASP 6.6.1, with its usual datasets at 450 eV. rev-vdW-DF2 made the structures, from the proposals of the learned potential PET-MAD. RPBE, BEEF-vdW and r²SCAN+rVV10 are single points on those, with all lengths scaled to each one's own lattice. The face is an ideal one, in a small cell with no other defect, and energies are electronic unless they say otherwise. The slab is Al42Ta12, 10.8 Å thick with its lowest 18 atoms held, in a cell of 0.70 nm² by 24.4 Å. Its k-mesh is 3×3 for structures and 4×4 shifted for energies, which are extrapolated from a Gaussian smearing of 0.2 eV, and have a dipole correction. The slab's runs have no spin, and each state was tested for a magnet from one start in rev-vdW-DF2. Against rev-vdW-DF2's, lengths are +0.9% in RPBE, +0.2% in BEEF-vdW, -0.5% in r²SCAN+rVV10. The guest is counted from ferromagnetic solid Ni, and the atom that it replaces from solid Ta, which needn't be in equilibrium with this compound.", "search": "One Ta atom was replaced in each of 2 of its planes. At each site, PET-MAD relaxed 32 starts up to 1.5 Å off the site, and DFT the lowest one or two that stayed within 2.4 Å of it and left the other atoms on theirs. Any structure in which whole planes of the film had slid was set aside, even if lower, since these values are for the unfaulted film. The guest may be lower between the atoms, on top of the face, or where a neighbour has filled the site, none of which is sought here, and nor is any barrier.", "known_errors": ["Our check against measurements, mostly quoted ones, had only lone atoms in pure metals, with no halogen and only two on a lattice site. It added the interstitials' zero-point energies. For the deepest H's energy against the enthalpy of solution in the bulk, in 14 cases (H), rev-vdW-DF2 was off by a mean 0.11 eV (24% of their mean size), and by 21% in the changes between them, which met our mark. The first figure is 42% in RPBE, 52% in BEEF-vdW and 23% in r²SCAN+rVV10. For the face's state against the deepest, beside the enthalpy of segregation, in 15 cases (C, S, Si and H), rev-vdW-DF2 was off by a mean 0.29 eV (23% of their mean size), and by 56% in the changes between them, which missed our mark. The first figure is 25% in RPBE, 25% in BEEF-vdW and 30% in r²SCAN+rVV10. Those on a lattice site were off by 0.70 eV (50%) and 0.75 eV (79%), against measurements that we had marked beforehand as weak.", "In random samples, the differences between a case's states and tops moved by a mean 0.01 eV (1% of their mean size) and at most 0.10 eV, in 174 cases, with two more k-points each way in rev-vdW-DF2. Lone atoms' formation energies then moved by a mean 0.01 eV (1% of their mean size) and at most 0.14 eV, in 171 cases. The Bader charges' grid wasn't tested.", "Our DFT code, a second code with its own datasets, differed on the energies between states and tops by a mean 0.02 eV (1% of their mean size) and at most 0.14 eV, in 122 cases, and in r²SCAN+rVV10 by a mean 0.02 eV (1% of their mean size) and at most 0.15 eV, in 122 cases. It didn't repeat the formation energies.", "On lattice sites, a larger slab moved those differences in rev-vdW-DF2 by a mean 0.11 eV (13% of their mean size) and at most 0.53 eV, in 18 cases, and the formation energies by a mean 0.09 eV (5% of their mean size) and at most 0.59 eV, in 20 cases.", "Between the atoms, a larger slab moved those differences in rev-vdW-DF2 by a mean 0.08 eV (4% of their mean size) and at most 0.37 eV, in 9 cases, and the formation energies by a mean 0.05 eV (4% of their mean size) and at most 0.20 eV, in 9 cases.", "With three times the starts, on the same potential, 1 of 119 states and 1 of 15 tops were new or over 0.05 eV lower."], "sites": [{"site_under_the_outermost_atoms_Å": 1.3, "the_guest_lies": "in the site", "formation_energy_eV": {"rev-vdW-DF2": 0.96, "RPBE": 0.99, "BEEF-vdW": 0.96, "r²SCAN+rVV10": 1.32, "range": "0.36 eV, 34% of their mean size", "signs": "agree"}, "energy_over_that_at_4.0_Å_eV": {"rev-vdW-DF2": 0.15, "RPBE": 0.24, "BEEF-vdW": 0.16, "r²SCAN+rVV10": 0.14, "range": "0.10 eV, 58% of their mean size", "signs": "agree"}, "in_rev-vdW-DF2": {"move_off_the_site_Å": 0.26, "height_over_the_clean_face's_outermost_atoms_Å": -1.52, "nearest_neighbours_Å": {"Al": [2.4, 2.67, 2.68, 2.74, 2.74, 2.75, 2.76]}, "bader_charge_e": -1.05, "largest_move_of_a_film_atom_Å": 0.13, "it_and_its_neighbours_Å": "Ni 0.00 0.00 -1.52; Al 0.00 0.01 -3.92; Al 0.00 -2.63 -1.07; Al 0.00 2.65 -1.08; Al -2.12 -1.36 -2.61; Al 2.12 -1.36 -2.61; Al -2.12 1.38 -2.61; Al 2.12 1.38 -2.61"}}, {"site_under_the_outermost_atoms_Å": 4.0, "the_guest_lies": "in the site", "formation_energy_eV": {"rev-vdW-DF2": 0.81, "RPBE": 0.75, "BEEF-vdW": 0.8, "r²SCAN+rVV10": 1.18, "range": "0.43 eV, 49% of their mean size", "signs": "agree"}, "in_rev-vdW-DF2": {"move_off_the_site_Å": 0.41, "height_over_the_clean_face's_outermost_atoms_Å": -3.57, "nearest_neighbours_Å": {"Al": [2.57, 2.63, 2.63, 2.68, 2.68, 2.69, 2.69, 3.01, 3.09, 3.1, 3.1, 3.1]}, "bader_charge_e": -1.15, "largest_move_of_a_film_atom_Å": 0.12, "it_and_its_neighbours_Å": "Ni 0.00 0.00 -3.57; Al 0.00 0.00 -1.00; Al 0.00 -2.60 -3.97; Al 0.00 2.60 -3.97; Al 2.12 -1.35 -2.62; Al -2.11 -1.35 -2.62; Al -2.12 1.36 -2.62; Al 2.12 1.36 -2.62; Al 0.00 0.00 -6.58; Al -2.13 -1.37 -5.35; Al 2.13 -1.37 -5.35; Al -2.13 1.37 -5.35; Al 2.13 1.37 -5.35"}}], "run_times": ["rev-vdW-DF2 single points on a crystal at several volumes in VASP, 3 runs (1 to 4 atoms): 356 to 444 s each on 16 vCPUs (AMD EPYC).", "RPBE single points on a crystal at several volumes in VASP, 3 runs (1 to 4 atoms): 25 to 73 s each on 16 vCPUs (AMD EPYC).", "BEEF-vdW single points on a crystal at several volumes in VASP, 3 runs (1 to 4 atoms): 380 to 571 s each on 16 vCPUs (AMD EPYC).", "r²SCAN+rVV10 single points on a crystal at several volumes in VASP, 3 runs (1 to 4 atoms): 97 to 232 s each on 16 vCPUs (AMD EPYC).", "a search with the learned potential PET-MAD, 3 runs (54 atoms): 43 to 71 s each on 16 vCPUs (AMD EPYC).", "rev-vdW-DF2 relaxation of a slab in VASP, with the learned potential PET-MAD choosing the steps, 4 runs (54 atoms): 313 to 926 s each on 16 vCPUs (AMD EPYC, Intel Xeon).", "rev-vdW-DF2 single point on a slab in VASP, with Bader's charges by critic2, 3 runs (54 atoms): 267 to 437 s each on 16 vCPUs (AMD EPYC, Intel Xeon).", "RPBE, BEEF-vdW and r²SCAN+rVV10 single points on a slab in VASP, 3 runs (54 atoms): 1,020 to 1,792 s each on 16 vCPUs (AMD EPYC, Intel Xeon).", "rev-vdW-DF2 test for spin in VASP, 3 runs (54 atoms): 876 to 1,033 s each on 16 vCPUs (AMD EPYC)."]}